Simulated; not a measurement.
{"property": "binding of a point defect to a dislocation", "host": "Si", "host_structure": "diamond-cubic", "dislocation": "Lomer edge dislocation", "burgers_vector": "1/2⟨110⟩, 3.85 Å long", "line": "⟨110⟩", "glide_plane": "{001}", "form": "5/7 ring (rings as seen along the line)", "defect": "Tl in place of Si", "series": ["Substitutes for Si, and its vacancy, at the Lomer edge dislocation in Si, by defect", "Tl in place of Si at the dislocations of Si, by dislocation", "Substitutional Tl at the Lomer edge dislocation in diamond-cubic elements, by host"], "definition": "The defect's energy in the perfect crystal less that at its best place found at the core, each over the same cell without it, so that a positive value means attraction. The defect is defined by the atoms added and removed, and may take any shape. The main value has the Fermi level at the middle of each method's own gap, and on each side the charge that HSE06 makes stable there, among those found. The cores' own bands keep their filling.", "cell": "A periodic cell of 560 atoms, 15.4 Å long along the line, has two straight dislocations of opposite sign. Each lies 19 Å from the nearest other, and the cell was strained to cancel its mean stress, except along the line. One dislocation takes the defect.", "method": "Plane-wave PAW DFT in our DFT code, at 0 K, with no vibrations or spin–orbit coupling. Every run has a cutoff of 330 eV (the middle of its fade, and below the program's default for many elements) and Gaussian smearing of 0.01 eV. r²SCAN relaxed the structures, at its own lattice. The values in HSE06 and a dielectric-dependent r²SCAN hybrid (8.5% exact exchange, which is 1/ε∞ in r²SCAN) are single points on those. Each supercell's energy follows our DFT code's search for lower electronic states, magnetic ones included. The reference is a perfect supercell of 576 atoms with the same length along the line. Forces are under 0.02 eV/Å, at the k-point (¼, ¼, ¼). Charged cells have Kumagai and Oba's correction, with r²SCAN's static permittivity (a mean of 11.7), and the two cells are aligned by the potential at the atoms farthest from the cores. A charge counts only where our own test finds its carriers bound to the defect, and not spread through the cell or along a core. A carrier that only a hybrid's own relaxation would trap is missed.", "search": "At the core the learned potential PET-MAD made 65 relaxations, from unlike sites and from random leaps. At each charge of the main search another learned potential relaxed 45 starts. DFT relaxed 7 structures: the lowest of those and some sites picked for their strain or bonding, and at other charges its own lowest and some with a bond opened. The perfect crystal was searched likewise, with 5 in DFT.", "known_errors": "This kind of calculation missed its small check against measurements. In Si, r²SCAN binds neutral O 44% and neutral B 90% more strongly than measured, and neutral Au 53% more weakly, though measurements average over sites. A weaker check of sites, mostly against images of nitride alloys, passed with 9 of 10: in eight cases in GaN, AlN and diamond (four from one experiment) r²SCAN puts the solute on the observed side of the core, as its size alone would, and in GaN it picks the dislocation that gathers more Al, but not the one that gathers more Mg. Binding energies in other hosts, and the charge levels, are unchecked. In 15 repeats, a cell with 1.8 times the atoms changed r²SCAN's binding by 0.025 eV (3%) on average, and by up to 0.08 eV (20%) for a charged dopant in GaAs. In 5, a longer line changed it by 0.016 eV (1%) on average. In 29 random cases, two searches from different seeds, one twice as wide and neither with exchanges of atoms, gave main values within 0.05 eV in 25. For a vacancy and an interstitial in SiC they differed by 0.6 and 0.7 eV (19 and 66%). In 6 cases the energy at some charge differed by over 0.1 eV, so the other charges and the levels are less sure. On 67 bindings in 14 semiconductors, r²SCAN in VASP differed by 0.024 eV (2%) on average, and at most by 0.18 eV (43%), for Cu in InP. That leaves out five in which VASP ended in another spin state, and those in which it gave no value. In 58 tests of r²SCAN, PBEsol and RPBE on small cells, these settings gave forces within 0.5% of those at 600 eV with the default cores.", "doubts": ["Some of these results are doubtful; see the notes after them."], "charge": {"at_the_core": -1, "in_the_perfect_crystal": -1}, "binding_energy_eV": {"r²SCAN": 1.56, "HSE06": 1.58, "dielectric-dependent r²SCAN hybrid": 1.58}, "agreement": "All find attraction. They span 0.02 eV, or 1% of their mean size.", "by_charge": {"+3": {"r²SCAN at the core": "not calculated", "r²SCAN in the perfect crystal": "leaves holes in a band"}, "+1": {"r²SCAN at the core": "leaves holes in a band", "r²SCAN in the perfect crystal": "4 Si at 2.52–2.60 Å, 0.0 μB"}, "0": {"r²SCAN at the core": "leaves holes in a band", "r²SCAN in the perfect crystal": "4 Si at 2.53–2.59 Å, 1.0 μB"}, "−1": {"r²SCAN at the core": "4 Si at 2.63–2.69 Å, 0.0 μB", "r²SCAN in the perfect crystal": "4 Si at 2.53 Å, 0.0 μB", "binding_eV": {"r²SCAN": 1.56, "HSE06": 1.58}}}, "charge_levels": {"about": "Transitions between the charges that count, in eV above the perfect crystal's valence edge, so with no shallow, hydrogen-like ones. HSE06 has only the charges that r²SCAN makes stable in or near its gap, at the core or in the crystal. The core's are given only within the window in which the clean core stays neutral, as judged by the clean array's bands and by opening a bond to trap two carriers.", "r²SCAN": {"crystal's_gap": 0.77, "in_the_perfect_crystal": {"0/−1": 0.11}, "window": [0.21, 0.54], "at_the_core": "none found", "binding_eV_with_the_Fermi_level_at_the_window's_ends": [1.56, 1.56]}, "HSE06": {"crystal's_gap": 1.15, "in_the_perfect_crystal": {"0/−1": 0.2}, "window": [0.23, 0.93], "at_the_core": "none found", "binding_eV_with_the_Fermi_level_at_the_window's_ends": [1.58, 1.58]}}, "by_place": {"about": "r²SCAN's binding at each unlike place that it relaxed, with the charge −1 there and in the perfect crystal. ", "columns": ["x from the core's middle (Å)", "y", "the clean site's volume (% over the crystal's)", "nearest atoms", "binding (eV)"], "rows": [[0.0, -3.0, 20.7, "4 Si at 2.63–2.69 Å", 1.56], [0.0, -4.5, 9.2, "4 Si at 2.60–2.62 Å", 1.0], [-2.1, -1.9, 10.8, "4 Si at 2.58–2.64 Å", 0.85], [-9.7, -7.5, -0.1, "4 Si at 2.52–2.54 Å", 0.03, "between the dislocations"], [0.0, 4.1, -10.9, "4 Si at 2.46–2.52 Å", -1.06]]}, "structures_in_r²SCAN": {"about": "Of the main states. Atoms are given in Å from the guest, with z along the line, and at the core y normal to {001}. The crystal's nearest neighbours are 2.36 Å apart. A Löwdin charge depends on its basis, and suits only a comparison of the two places.", "clean_core": {"period_ang": 3.85, "in_7.70_ang_of_line": {"rings_of_3_4_5_or_7_atoms": {"5": 4, "7": 4}, "atoms_without_their_four_usual_neighbours": {}}, "shortest_and_longest_bonds_ang": {"Si–Si": [2.27, 2.56]}, "least_and_greatest_bond_angle_deg": [96, 129]}, "at_the_core": {"ang_from_the_core's_middle": 3.0, "side": "away from the extra half-plane (stretched)", "clean_site's_Voronoi_volume_percent_over_the_crystal's": 20.7, "clean_site's_neighbours": {"Si": 4}, "electron's_potential_energy_at_the_clean_site_over_the_far_atoms'_eV": -0.7, "nearest_atoms": "4 Si at 2.63–2.69 Å", "ang_off_its_site": 0.13, "host_atoms_that_moved_over_0.3_bonds": 0, "Lowdin_charge_e": -0.18, "moment_added_to_the_cell_muB": 0.0, "charge_correction_eV": 0.06, "atoms": ["Tl 0.00 0.00 0.00", "Si 0.00 -1.67 2.03", "Si 0.00 -1.67 -2.03", "Si 2.42 1.19 0.00", "Si -2.42 1.19 0.00", "Si 0.00 -0.15 -3.87", "Si 0.00 -0.15 3.87", "Si 1.96 -3.07 1.95", "Si -1.96 -3.07 1.95", "Si 1.96 -3.07 -1.95", "Si -1.96 -3.07 -1.95", "Si 2.72 2.48 1.94", "Si -2.72 2.48 -1.94", "Si 2.72 2.48 -1.94", "Si -2.72 2.48 1.94", "Si 4.20 -0.34 0.00", "Si -4.21 -0.34 0.00"]}, "in_the_perfect_crystal": {"nearest_atoms": "4 Si at 2.53 Å", "ang_off_its_site": 0.0, "host_atoms_that_moved_over_0.3_bonds": 0, "Lowdin_charge_e": -0.22, "moment_added_to_the_cell_muB": 0.0, "charge_correction_eV": 0.06, "atoms": ["Tl 0.00 0.00 0.00", "Si 1.20 -0.85 2.06", "Si 1.20 -0.85 -2.06", "Si -2.39 -0.84 0.00", "Si 0.00 2.53 0.00", "Si 0.02 -0.01 3.88", "Si 0.02 -0.01 -3.88", "Si -2.26 -3.17 0.00", "Si -3.38 -0.01 1.93", "Si -3.38 -0.01 -1.94", "Si -1.11 3.19 1.93", "Si 2.24 3.19 0.00", "Si -1.11 3.19 -1.93", "Si 1.14 -3.17 1.96", "Si 1.14 -3.17 -1.96", "Si 3.37 -0.01 1.96", "Si 3.37 -0.01 -1.96"]}}, "notes_on_the_results": {"doubts": ["So whatever happens over about 5 Å from a core may owe more to the cell than to a lone dislocation."]}, "run_times": ["r²SCAN relaxation of the host alone in the dipole's cell, with a search for lower electronic states, in our DFT code (560 atoms): 302 s on 32 vCPUs (AMD EPYC).", "a search of a defect's sites and shapes, with the learned potential PET-MAD, 2 runs (560 to 576 atoms): 192 to 245 s each on 16 vCPUs (AMD EPYC).", "r²SCAN relaxation of the defect in the dipole's cell, with a search for lower electronic states, in our DFT code, 7 runs (560 atoms): 25 to 96 s each on one H100.", "relaxations with a learned potential, and not DFT, 7 runs (560 to 576 atoms): 3 to 10 s each on one shared H100.", "HSE06 single point of the defect in the dipole's cell, with a search for lower electronic states, in our DFT code (560 atoms): 44 s on one H100.", "HSE06 single point of the host alone in the dipole's cell, with a search for lower electronic states, in our DFT code (560 atoms): 49 s on one H100.", "r²SCAN relaxation of carriers that the clean core traps, in the dipole's cell, with a search for lower electronic states, in our DFT code, 2 runs (560 atoms): 529 to 591 s each on 32 vCPUs (AMD EPYC).", "dielectric-dependent r²SCAN hybrid single point of the defect in the dipole's cell, with a search for lower electronic states, in our DFT code (560 atoms): 58 s on one H100.", "dielectric-dependent r²SCAN hybrid single point of the host alone in the dipole's cell, with a search for lower electronic states, in our DFT code (560 atoms): 56 s on one H200.", "r²SCAN relaxation of the host alone in the perfect supercell, with a search for lower electronic states, in our DFT code (576 atoms): 321 s on 32 vCPUs (AMD EPYC).", "r²SCAN relaxation of the defect in the perfect supercell, with a search for lower electronic states, in our DFT code, 5 runs (576 atoms): 27 to 58 s each on one H100.", "HSE06 single point of the defect in the perfect supercell, with a search for lower electronic states, in our DFT code, 3 runs (576 atoms): 47 to 176 s each on one H100.", "HSE06 single point of the host alone in the perfect supercell, with a search for lower electronic states, in our DFT code (576 atoms): 47 s on one H100.", "dielectric-dependent r²SCAN hybrid single point of the defect in the perfect supercell, with a search for lower electronic states, in our DFT code (576 atoms): 61 s on one H100.", "dielectric-dependent r²SCAN hybrid single point of the host alone in the perfect supercell, with a search for lower electronic states, in our DFT code (576 atoms): 56 s on one H200."]}